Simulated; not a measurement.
{"title": "Selective deposition: HfCp₂Me₂ [bis(cyclopentadienyl)dimethylhafnium] on a layer of the inhibitor Si(nPr)(OMe)₃ [trimethoxy(propyl)silane] on bare W(110)", "layer": {"each_molecule_binds_by": "Si(nPr)(OMe)₃ → SiC₅H₁₃O₂* + CH₂O* + ½ H₂", "molecules_in_the_full_cell": 3, "molecules_per_nm2": 2.0, "note": "The layer is taken as given here, whether or not it would form and last at a process's temperature."}, "notation": "A star marks what is bound to the surface, and an inhibitor's group is written as its formula in square brackets.", "series": [{"series": "Selective deposition: HfCp₂Me₂ [bis(cyclopentadienyl)dimethylhafnium] on a layer of Si(nPr)(OMe)₃ [trimethoxy(propyl)silane] on each surface", "what_changes": "the surface"}, {"series": "Selective deposition: each precursor on a layer of Si(nPr)(OMe)₃ [trimethoxy(propyl)silane] on bare W(110)", "what_changes": "the precursor"}, {"series": "Selective deposition: HfCp₂Me₂ [bis(cyclopentadienyl)dimethylhafnium] on a layer of each inhibitor on bare W(110)", "what_changes": "the inhibitor"}], "method": {"slab": "The slab was cut from the bulk crystal, with 4 atomic layers. The lowest 2 are held at the bulk's places. Its pattern was then repeated in a wider cell. Learned potentials proposed the layer's packing. For this record DFT relaxed all but the 42 held atoms of the slab's 159 (W₈₄Si₃C₁₈H₄₅O₉), in a periodic cell of 12.94 by 12.94 Å at 118° (1.48 nm²) that is 30 Å high. Those atoms and that height are the full layer's.", "dft": "Plane-wave PAW DFT, with a cutoff of 540 eV (around which the plane waves fade out), a 2×2 mesh of k-points shifted from Γ by 0.5 and 0.5 of a step, Gaussian smearing of 0.2 eV and a dipole correction. Each gas is one molecule in a box, at the same cutoff. Structures were converged on r²SCAN+rVV10's own forces, to 0.05 eV/Å, or at worst 0.1, unless a doubt says otherwise, by our optimiser, in which a learned potential only chooses the next point. Each energy is then a single point with a search for lower electronic states, magnetic ones included. The values in optB88-vdW and rev-vdW-DF2 are such single points on r²SCAN+rVV10's structures, and not those methods' own minima or saddles.", "search": "The structures were proposed by the potential PET-MAD (PET-MAD-S 1.6, learned from r²SCAN without spin), with D3(BJ) added. For binding, the whole precursor was dropped on the layer from up to 32 starts, and the lowest were briefly annealed with the layer. A reaction's own start counts as bound too, unless the potential's way in to it has a hump that would hinder it. A lower start behind such a hump is noted, or listed as a reaction if it binds by over 1.8 eV. Each search's energies count from the lowest, in DFT, of a few forms of the layer alone, among them any lower one that it had itself made. These reactions were searched, unless a note says otherwise: the sort that is fastest on the clean face and up to two others, at the roomiest places that the layer leaves, and the likeliest of a few sorts of attack on the inhibitor. For each, the precursor was lowered into the layer from up to 32 starts, held with its bonds half made, and annealed. The lowest structures were climbed to saddles, or scanned along those bonds. Where the top was low, the precursor was also drawn back out by stages, to look for a higher point on its way in. DFT then converged the best path's top and its products, but didn't follow the path between them. A saddle has a negative curvature in DFT along the reacting bonds, and may have soft unstable motions besides. Where none was reached, the top is a structure that springs held, without the springs' energy, which can lie above or below the true saddle. Where the way in has a top too, the values are for the one whose free energy at 500 K is estimated to be higher, and each rate takes whichever is higher by its own method and temperature. A second learned potential also annealed some of the best structures, and its structure is used where DFT found that clearly lower. A lower pose or path, or another reaction altogether, may exist.", "warnings": "The optimiser's points go through the program's interface for dynamics, which can warn of a trajectory's energy whenever the search jumps to an unrelated structure. A real change of electronic state at a given structure shows against its single point, and is then listed as a doubt.", "states": "All of these are r²SCAN+rVV10's, unless a key names another method. An atom's number is its place in the cell, and a bonded neighbour is any atom within about 1.3 times the sum of the covalent radii, which at a saddle can be a mere contact. Energies count from the surface before the step, with any arriving gas far away. Atoms' moments are Hirshfeld's. The dipole is the whole cell's, and is positive where its positive end is on top. The room above a site is the mean distance to the inhibitors' nearest heavy atom from points 1.5, 3 and 4.5 Å above it, each counted up to 6 Å. Positions are those of the precursor and the atoms that hold it, with the vacuum along +z.", "rates": "Rates are by transition-state theory, from each named method's energies on r²SCAN+rVV10's structures, with a value for each temperature. The spread is the range of the methods' logarithms. rev-vdW-DF2 and optB88-vdW are close kin, so their agreement shows little. Gases are ideal, with their translation, rigid rotation, symmetry number and spin. Estimated vibrations come from a rule of ours, which turns a gas's rigid motions into soft vibrations and is fitted to calculated ones, so their prefactors are only typical ones. On 919 calculated states, most of them outside that fit, it misses the free energy's thermal part by 12% on average (about 13-fold in a rate at 280 °C), and by far more with bulky ligands, so it's shifted to match a like calculated state where there is one. For a bulky precursor that is bonded or reacting on an insulator's layer, that shift instead comes from fits of ours to how tightly its structure is held, made on about 4,000 calculated states. With each face left out in turn, they miss those states' thermal part by 5% on average (about threefold in a rate at 250 °C). They're less sure in the most crowded states, and at a top that is no saddle. On a conductor's layer the same fits are used, and are less sure, since they were made on insulators. They're corrected there by half of their mean miss on the clean face, for that precursor or else for others. Every site is taken to cover 0.2 nm², to match the calculated one, to ignore its neighbours and to trap each molecule that strikes it while it's empty. Desorption follows from that by detailed balance. “At once” marks a constant over kT/h, about 10¹³ s⁻¹, where this theory fails and no spread is given. A reaction's rate is how fast an unreacted site is converted for good, if that were its only reaction. A product can fall back until its by-product leaves, or until a further step uses it up, which is assumed to take a second. Only the time that a site spends unreacted is counted, so a rate can exceed that step's. The rate includes the wait for a molecule, so it can't exceed the collisions, and methods that all reach that limit may still differ on the barrier. Tunnelling, other conformers and a weakly bound molecule's free gliding are left out, so the spread isn't the whole error. These are single steps on an ideal face, and not rates of growth."}, "known_errors": ["This method's transition states missed our check against measurements: r²SCAN+rVV10 put 18 of 19, mostly of small molecules on silicon and metals, lower against the gas than experiments do, and was off by 0.38 eV on average (76% of their mean size, or 3.7 decades in a rate at 250 °C), and rev-vdW-DF2 by 0.30 eV (59%). A second check judged r²SCAN+rVV10's mean errors by pass marks that we fixed beforehand. Its measurements are mostly of small molecules, and its desorptions mostly of weakly bound ones, near 200 K. The 55 free-energy barriers to desorption from metals were 22% off, mostly too high, which passes, but is no better than guessing one value for all (rev-vdW-DF2 was 30% off, mostly too low, and misses). Without Au and Ag r²SCAN+rVV10's error is 32%, which would miss. The 31 on bare oxides and graphite were 18% off, which passes (rev-vdW-DF2 was 29% off, and misses). The 20 prefactors of desorption were 1.5 decades off, mostly too high, which only just passes, but is no better than guessing one value for all. The 16 free-energy barriers to a first reaction on metals were 26% off, mostly too low, which misses (rev-vdW-DF2 was 26% off, mostly too low, and misses). The 14 free-energy barriers to a layer's decomposition on metals were 51% off, mostly too high, which misses, and is no better than guessing one value for all (rev-vdW-DF2 was 50% off, and misses). The worst was four times too high, in a perfect layer that left its fragments no free site, and 3 more layers gave no value. The 10 chances that a precursor reacts at a collision were 4.2 decades off, too high in 8, which misses, and is no better than guessing one value for all (rev-vdW-DF2 was 4.0 decades off, too high in 8, and misses). About half of those references are our estimates from the dose that saturates a face, whereas the calculation is for its best site. The 12 chances that H₂ or CH₄ reacts at a collision with a metal were 1.6 decades off, too high in 12, which passes (rev-vdW-DF2 was 1.0 decades off, too high in 10, and passes). The 43 full layers' densities were 27% off, which misses. On metals the outcome was right for 42 of 43 molecules that react on heating, and 18 of 27 that leave whole, which misses. Another 5 of its slowest cases hadn't ended. No rate was checked for a precursor of Mo, Ru or Hf, on a native oxide, or for any precursor on a layer.", "The layer is one packing in a small periodic cell, on an ideal slab, and a missing molecule repeats in every cell. A real layer has a range of gaps, and boundaries and dirt, and can spread aside to make room. A co-reactant can also change it, as by hydrolysing a silane's remaining ligands. So these numbers don't say whether a real film grows. No barrier in a layer has been checked against a measurement.", "Forty cases on layers were searched again, from another seed and with twice the effort. In r²SCAN+rVV10, 76 bound states moved by 0.06 eV on average (5% of the binding), and three were lower by 0.2 to 0.9 eV. 126 reactions' tops moved by 0.15 eV (13% of their mean distance from the gas's level): 12 were lower by 0.2 to 1.3 eV, and 14 higher by 0.2 to 1.0. So the fastest rate at 250 °C moved over a hundredfold on 17 of 75 faces. Both searches share their potentials and their rules for sites, and can miss the same path.", "Outside the rates, energies are electronic ones, extrapolated to no smearing, with no zero-point, thermal or entropy terms and no spin–orbit coupling. They hold for this slab and coverage, and the slab's size wasn't varied for this case.", "These are calculated steps on ideal slabs, and no forecast of whether or where a film grows, even where the methods agree. A rule that we built on such steps called 22 of 50 published cases of selective deposition rightly (44%), where always saying “no selectivity” gets 25."], "on_the_full_layer": {"the_layer_alone": {"room_above_the_roomiest_site_Å": 2.2, "work_function_eV": 2.88, "dipole_e_Å": 1.77}, "binding": {"value": {"quantity": "adsorption energy of the whole precursor, which is negative where it binds", "eV": {"r²SCAN+rVV10": -0.81, "optB88-vdW": -1.02, "rev-vdW-DF2": -0.71}, "agreement": "The slab's 3 methods with dispersion agree on the sign, and span 0.31 eV, or 38% of r²SCAN+rVV10's value."}, "held_by": "no bond or hydrogen bond, going by distances", "shortest_distances_Å": {"its C to an inhibitor's H": 2.62}, "height_of_its_Hf_above_the_undisturbed_layer's_highest_heavy_atom_Å": 0.8, "bader_charge_of_the_bound_molecule_e": 0.01}, "reactions": [{"sort": "scission of its Hf–Me bond", "equation": "HfCp₂Me₂ → Hf(C₅H₅)₂Me* + Me*", "outcome": "DFT converged a saddle.", "doubts": ["Some of these results are doubtful; see the notes after them."], "values": [{"quantity": "energy of the saddle, from the layer and the gas apart", "eV": {"r²SCAN+rVV10": 1.02, "optB88-vdW": 0.85, "rev-vdW-DF2": 1.14}, "agreement": "The slab's 3 methods with dispersion agree on the sign, and span 0.29 eV, or 28% of r²SCAN+rVV10's value."}, {"quantity": "barrier, from the bound precursor to the saddle", "eV": {"r²SCAN+rVV10": 1.83, "optB88-vdW": 1.87, "rev-vdW-DF2": 1.85}, "agreement": "The slab's 3 methods with dispersion span 0.04 eV, or 2% of r²SCAN+rVV10's value."}, {"quantity": "reaction energy with all the products on the surface, from the layer and the gas apart", "eV": {"r²SCAN+rVV10": -0.23, "optB88-vdW": -0.12, "rev-vdW-DF2": 0.05}, "agreement": "The slab's 3 methods with dispersion disagree on the sign, and span 0.28 eV, or 122% of r²SCAN+rVV10's value."}], "states": [{"state": "the reaction's top", "energy_eV": 1.02, "lengths_Å": {"Hf160–C185": 3.12, "C185–W64": 3.95}, "height_of_its_Hf_above_the_undisturbed_layer's_highest_heavy_atom_Å": -0.4, "bonded_neighbours_Å": {"W64": "Si85 2.50, 10 W at 2.71 to 3.16", "Hf160": "11 C at 2.24 to 2.53", "C185": "H186 1.09, H188 1.10, H187 1.10, W82 2.40"}, "bader_charges_e": {"W64": -0.02, "Hf160": 2.01, "C185": -0.41}, "moments_muB": {"cell": 0.51, "W64": 0.0, "Hf160": 0.31, "C185": 0.0}, "work_function_eV": 2.53, "dipole_e_Å": 2.06}, {"state": "the products on the surface", "energy_eV": -0.23, "lengths_Å": {"Hf160–C185": 5.86, "C185–W64": 2.54}, "height_of_its_Hf_above_the_undisturbed_layer's_highest_heavy_atom_Å": 0.5, "bonded_neighbours_Å": {"W64": "Si85 2.52, C185 2.54, 10 W at 2.73 to 3.23", "Hf160": "11 C at 2.25 to 2.51", "C185": "H188 1.11, H187 1.12, H186 1.12, W65 2.22, W82 2.35, W64 2.54"}, "bader_charges_e": {"W64": 0.11, "Hf160": 1.83, "C185": -0.61}, "moments_muB": {"cell": 1.0, "W64": 0.0, "Hf160": 0.68, "C185": 0.0}, "work_function_eV": 2.6, "dipole_e_Å": 2.01}], "positions_Å": {"the reaction's top": "W64 2.35 3.79 12.69; W82 -0.35 5.44 12.82; Hf160 -0.52 6.33 18.18; C161 -1.36 8.62 17.52; C162 -2.50 7.80 17.72; C163 -2.54 7.43 19.08; C164 -1.41 8.01 19.73; C165 -0.70 8.76 18.76; H166 -1.06 9.07 16.59; H167 -3.25 7.54 16.98; H168 -3.30 6.82 19.55; H169 -1.15 7.92 20.77; H170 0.21 9.31 18.93; C171 0.19 5.07 20.18; C172 -1.22 4.93 20.13; C173 -1.55 4.19 18.98; C174 -0.34 3.83 18.32; C175 0.73 4.37 19.07; H176 0.76 5.60 20.93; H177 -1.92 5.33 20.85; H178 -2.55 3.92 18.67; H179 -0.26 3.26 17.41; H180 1.77 4.30 18.82; C181 1.59 7.07 18.17; H182 1.71 7.85 17.41; H183 2.28 6.26 17.93; H184 1.92 7.49 19.13; C185 0.05 5.87 15.15; H186 0.98 6.41 15.33; H187 -0.80 6.45 15.54; H188 0.10 4.85 15.56"}, "notes_on_the_results": {"doubts": ["Its saddle wasn't followed down to the reactants and the products.", "Its product has a HfC₁₁H₁₃ with no bond to the face or the layer. Whether that would stay wasn't calculated.", "The search moved inhibitors by up to 2.4 Å across the face, and the energies include that. No barrier to those moves was calculated, so the layer may block more than this shows."]}}, {"sort": "an attack at the O that anchors the inhibitor, with a ligand going to the face's W", "equation": "[CH₂O]* + HfCp₂Me₂ → Me* + [CH₂O]Hf(C₅H₅)₂Me*", "outcome": "DFT converged a saddle. On the way in between the inhibitors, the potential found no hump that lay above both its own top of the reaction and a level 1.1 eV under the gas.", "doubts": ["Some of these results are doubtful; see the notes after them."], "values": [{"quantity": "energy of the saddle, from the layer and the gas apart", "eV": {"r²SCAN+rVV10": 0.69, "optB88-vdW": 0.78, "rev-vdW-DF2": 0.98}, "agreement": "The slab's 3 methods with dispersion agree on the sign, and span 0.29 eV, or 42% of r²SCAN+rVV10's value."}, {"quantity": "barrier, from the bound precursor to the saddle", "eV": {"r²SCAN+rVV10": 1.5, "optB88-vdW": 1.8, "rev-vdW-DF2": 1.7}, "agreement": "The slab's 3 methods with dispersion span 0.30 eV, or 20% of r²SCAN+rVV10's value."}, {"quantity": "reaction energy with all the products on the surface, from the layer and the gas apart", "eV": {"r²SCAN+rVV10": 0.31, "optB88-vdW": 0.41, "rev-vdW-DF2": 0.65}, "agreement": "The slab's 3 methods with dispersion agree on the sign, and span 0.34 eV, or 110% of r²SCAN+rVV10's value."}], "states": [{"state": "the reaction's top", "energy_eV": 0.69, "lengths_Å": {"Hf160–O107": 2.77, "Hf160–C181": 2.62, "C181–W78": 2.38}, "height_of_its_Hf_above_the_undisturbed_layer's_highest_heavy_atom_Å": -1.2, "bonded_neighbours_Å": {"W78": "C181 2.38, 10 W at 2.65 to 3.23", "O107": "C106 1.41, W83 2.07", "Hf160": "12 C at 2.25 to 2.62", "C181": "H183 1.08, H184 1.08, H182 1.09, W78 2.38, Hf160 2.62"}, "bader_charges_e": {"W78": 0.28, "O107": -1.13, "Hf160": 2.17, "C181": -0.51}, "work_function_eV": 2.43, "dipole_e_Å": 2.15}, {"state": "the products on the surface", "energy_eV": 0.31, "lengths_Å": {"Hf160–O107": 2.12, "Hf160–C181": 3.87, "C181–W78": 2.23}, "height_of_its_Hf_above_the_undisturbed_layer's_highest_heavy_atom_Å": -1.5, "bonded_neighbours_Å": {"W78": "C181 2.23, 10 W at 2.62 to 3.18", "O107": "C106 1.45, Hf160 2.12, W83 2.33", "Hf160": "O107 2.12, 11 C at 2.26 to 2.56", "C181": "H182 1.08, H183 1.09, H184 1.10, W78 2.23, W74 2.60"}, "bader_charges_e": {"W78": 0.3, "O107": -1.18, "Hf160": 2.24, "C181": -0.43}, "work_function_eV": 2.71, "dipole_e_Å": 1.92}], "notes_on_the_results": {"doubts": ["Its saddle wasn't followed down to the reactants and the products."]}}], "not_searched": ["The clean face's reaction HfCp₂Me₂ → C₁₂H₁₅Hf* + H*, by C–H scission wasn't searched here."], "rates": {"celsius": [150, 250, 350], "gas_pressure_Pa": 10, "log10_collisions_with_a_site_per_second": [4.1, 4.1, 4.1], "the_whole_molecule": {"vibrations": "estimated", "entropy_of_adsorption_J_per_mol_K_at_250_C_and_1_bar": -190, "desorption": {"log10_prefactor_per_second_at_250_C": 17.8, "arrhenius_activation_energy_eV_at_250_C": {"r²SCAN+rVV10": 0.7, "rev-vdW-DF2": 0.6, "optB88-vdW": 0.91}, "log10_rate_constant_per_second": {"r²SCAN+rVV10": [9.5, 11.1, 12.1], "rev-vdW-DF2": [10.6, 12.0, 12.9], "optB88-vdW": [6.9, 9.0, 10.4], "spread": [3.7, 3.0, 2.5]}}, "log10_share_of_sites_taken_if_it_did_not_react": {"r²SCAN+rVV10": [-5.3, -7.0, -8.1], "rev-vdW-DF2": [-6.5, -7.9, -8.9], "optB88-vdW": [-2.8, -4.9, -6.4], "spread": [3.7, 3.0, 2.5]}}, "reactions": [{"equation": "HfCp₂Me₂ → Hf(C₅H₅)₂Me* + Me*", "note": "By r²SCAN+rVV10 at 350 °C its product mostly falls back, so its rate rests on the assumed further step, and would be higher if that is quicker.", "vibrations": "estimated", "over_its_transition_state_from_the_bound_molecule": {"log10_prefactor_per_second_at_250_C": 10.7, "arrhenius_activation_energy_eV_at_250_C": {"r²SCAN+rVV10": 1.72, "rev-vdW-DF2": 1.74, "optB88-vdW": 1.76}, "log10_rate_constant_per_second": {"r²SCAN+rVV10": [-9.8, -5.9, -3.2], "rev-vdW-DF2": [-10.0, -6.1, -3.4], "optB88-vdW": [-10.3, -6.3, -3.5], "spread": [0.5, 0.4, 0.3]}}, "log10_reverse_rate_constant_per_second": {"r²SCAN+rVV10": [-3.0, -0.1, 1.8], "rev-vdW-DF2": [-1.0, 1.5, 3.1], "optB88-vdW": [0.5, 2.6, 4.1], "spread": [3.5, 2.7, 2.3]}, "log10_rate_of_first_reaching_its_product_per_site_per_second": {"r²SCAN+rVV10": [-15.1, -12.9, -11.3], "rev-vdW-DF2": [-16.5, -14.0, -12.2], "optB88-vdW": [-13.1, -11.2, -9.9], "spread": [3.4, 2.8, 2.3]}, "log10_rate_per_site_per_second_if_it_were_the_only_reaction": {"r²SCAN+rVV10": [-15.1, -13.1, -13.1], "rev-vdW-DF2": [-16.5, -15.5, -15.4], "optB88-vdW": [-13.7, -13.9, -14.1], "spread": [2.8, 2.4, 2.3]}}, {"equation": "[CH₂O]* + HfCp₂Me₂ → Me* + [CH₂O]Hf(C₅H₅)₂Me*, where the inhibitor's group is in square brackets", "note": "By r²SCAN+rVV10 at 150 °C its product mostly falls back, so its rate rests on the assumed further step, and would be higher if that is quicker.", "vibrations": "estimated", "over_its_transition_state_from_the_bound_molecule": {"log10_prefactor_per_second_at_250_C": 9.5, "log10_rate_constant_per_second": {"r²SCAN+rVV10": [-6.6, -3.6, -1.5], "rev-vdW-DF2": [-8.9, -5.4, -3.0], "optB88-vdW": [-10.2, -6.4, -3.9], "spread": [3.6, 2.8, 2.4]}}, "log10_rate_per_site_per_second_if_it_were_the_only_reaction": {"r²SCAN+rVV10": [-20.2, -19.6, -19.2], "rev-vdW-DF2": [-24.2, -22.8, -21.9], "optB88-vdW": [-21.4, -20.6, -20.0], "spread": [4.0, 3.2, 2.7]}}]}}, "on_the_layer_with_one_molecule_missing": {"the_layer_alone": {"room_above_the_roomiest_site_Å": 4.3, "work_function_eV": 3.3, "dipole_e_Å": 1.42}, "binding": {"value": {"quantity": "adsorption energy of the whole precursor, which is negative where it binds", "eV": {"r²SCAN+rVV10": -1.86, "optB88-vdW": -1.56, "rev-vdW-DF2": -1.54}, "agreement": "The slab's 3 methods with dispersion agree on the sign, and span 0.32 eV, or 17% of r²SCAN+rVV10's value."}, "held_by": "bonding of its C to the face's W", "shortest_distances_Å": {"its C to the face's W": 2.16}, "height_of_its_Hf_above_the_undisturbed_layer's_highest_heavy_atom_Å": -0.9, "bader_charge_of_the_bound_molecule_e": -1.19, "notes_on_the_results": {"doubts": ["The search met a form of the layer that lies 0.20 eV below the one that it was given, and its energies count from that."]}}, "reactions": [{"sort": "scission of its Hf–Me bond", "equation": "HfCp₂Me₂ → Hf(C₅H₅)₂Me* + Me*"}], "not_searched": ["No further reaction was searched, since in the learned potential the precursor reacts freely with the face itself."], "rates": {"celsius": [150, 250, 350], "gas_pressure_Pa": 10, "log10_collisions_with_a_site_per_second": [4.1, 4.1, 4.1], "the_whole_molecule": {"vibrations": "estimated", "entropy_of_adsorption_J_per_mol_K_at_250_C_and_1_bar": -234, "desorption": {"log10_prefactor_per_second_at_250_C": 20.1, "arrhenius_activation_energy_eV_at_250_C": {"r²SCAN+rVV10": 1.84, "rev-vdW-DF2": 1.52, "optB88-vdW": 1.54}, "log10_rate_constant_per_second": {"r²SCAN+rVV10": [-1.8, 2.4, 5.2], "rev-vdW-DF2": [1.9, 5.4, 7.7], "optB88-vdW": [1.7, 5.2, 7.6], "spread": [3.7, 3.0, 2.5]}}, "log10_share_of_sites_taken_if_it_did_not_react": {"r²SCAN+rVV10": [0.0, 0.0, -1.2], "rev-vdW-DF2": [0.0, -1.3, -3.7], "optB88-vdW": [0.0, -1.2, -3.5], "spread": [0.0, 1.3, 2.5]}}, "reactions": [{"equation": "HfCp₂Me₂ → Hf(C₅H₅)₂Me* + Me*"}]}}, "run_times": ["annealing of the layer with the learned potential PET-MAD and D3(BJ), 2 runs (134 to 159 atoms): 499 to 557 s each on 16 vCPUs (AMD EPYC).", "search for the precursor's poses on the layer with the learned potential PET-MAD and D3(BJ), 2 runs (163 to 188 atoms): 677 to 990 s each on 16 vCPUs (AMD EPYC, Intel Xeon).", "search for the precursor's reaction in the layer with the learned potential PET-MAD and D3(BJ), 3 runs (163 to 188 atoms): 2,123 to 3,525 s each on 16 vCPUs (AMD EPYC, Intel Xeon).", "r²SCAN+rVV10 relaxation of a molecule in the DFT code, with the learned potential PET-MAD choosing the steps (29 atoms): 43 s on 16 vCPUs (AMD EPYC).", "r²SCAN+rVV10 single point of a molecule in the DFT code, with a search for lower electronic states (29 atoms): 41 s on 16 vCPUs (AMD EPYC).", "r²SCAN+rVV10 relaxation, with the learned potential PET-MAD choosing the steps, 15 runs (134 to 188 atoms): 113 to 1,862 s each on 16 vCPUs (AMD EPYC, Intel Xeon).", "anneals by molecular dynamics, and relaxations with a learned potential, and not DFT, 8 runs (163 to 188 atoms): 122 to 212 s each on one shared H100.", "r²SCAN+rVV10 single point, with a search for lower electronic states, 10 runs (134 to 188 atoms): 1,255 to 3,639 s each on 16 vCPUs (AMD EPYC, Intel Xeon).", "r²SCAN+rVV10 search for a saddle in the DFT code, with the learned potential PET-MAD choosing the steps, 4 runs (163 to 188 atoms): 712 to 3,584 s each on 16 vCPUs (AMD EPYC, Intel Xeon).", "r²SCAN+rVV10 search for a saddle in the DFT code, with the learned potential PET-MAD choosing the steps (188 atoms): 2,598 s on 32 vCPUs (AMD EPYC).", "r²SCAN+rVV10 single point, with a search for lower electronic states, 2 runs (188 atoms): 360 to 588 s each on 32 vCPUs (AMD EPYC).", "r²SCAN+rVV10 relaxation, with the learned potential PET-MAD choosing the steps (188 atoms): 398 s on 32 vCPUs (AMD EPYC).", "rev-vdW-DF2 single point, with a search for lower electronic states, 8 runs (134 to 188 atoms): 668 to 1,880 s each on 16 vCPUs (AMD EPYC, Intel Xeon).", "optB88-vdW single point, with a search for lower electronic states, 8 runs (134 to 188 atoms): 621 to 2,294 s each on 16 vCPUs (AMD EPYC, Intel Xeon).", "rev-vdW-DF2 single point of a molecule in the DFT code, with a search for lower electronic states (29 atoms): 24 s on 16 vCPUs (AMD EPYC).", "optB88-vdW single point of a molecule in the DFT code, with a search for lower electronic states (29 atoms): 30 s on 16 vCPUs (AMD EPYC).", "rev-vdW-DF2 single point, with a search for lower electronic states, 2 runs (188 atoms): 272 to 389 s each on 32 vCPUs (AMD EPYC, Intel Xeon).", "optB88-vdW single point, with a search for lower electronic states, 2 runs (188 atoms): 280 to 538 s each on 32 vCPUs (AMD EPYC, Intel Xeon)."]}